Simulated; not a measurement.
{"formula": "MgAuIn", "space_group": "P-62m", "property": "plasma frequency and Fermi velocity", "method": {"name": "r²SCAN", "program": "The DFT code and BoltzTraP2 26.3.1", "known_error": "In our tests on 28 metals, its plasma frequencies missed the measured ones by 13% in the median and were mostly too high, most of all in the magnets Fe and FeSn, at 1.7 and 2.6 times the measured."}, "notes": ["BoltzTraP2 interpolated the bands from 594 irreducible k-points. The sums over the Fermi surface are at 300 K, without spin–orbit coupling. The plasma frequency is Drude's, unscreened. All electrons are taken to have one mean free path λ, which isn't calculated. Correlations that make electrons heavier are left out."], "structure": {"cell": {"a": 7.533, "c": 3.739}, "sites": [["Mg", "3f", 0.2698, 0, 0], ["Au", "1b", 0, 0, 0.5], ["Au", "2c", "1/3", "2/3", 0], ["In", "3g", 0.6123, 0, 0.5]], "relaxed_in": "r²SCAN", "starting_structure": "a calculated one from the Alexandria database"}, "values": {"plasma_frequency_eV": 6.33, "rms_fermi_velocity_1e5_m_per_s": 9.58, "resistivity_times_mean_free_path_1e-16_ohm_m2": 12.4, "lowest_plasma_frequency_eV": 6.19, "highest_plasma_frequency_eV": 6.61, "resistivity_times_mean_free_path_along_best_axis_1e-16_ohm_m2": 11.7, "resistivity_times_mean_free_path_along_worst_axis_1e-16_ohm_m2": 12.8}, "ground_state": {"method": "r²SCAN", "program": "dft", "energy_above_hull_meV_per_atom": 69, "magnetic_order": "none"}, "notes_on_the_results": {"notes": ["The plasma frequency is 6.19 eV in the ab plane and 6.61 along c, with a root mean square of 6.33. On their own k-mesh, these sums have 0.34 states per eV and atom at the Fermi level.", "The resistivity times λ is 12.8 × 10⁻¹⁶ Ω m² in the ab plane and 11.7 along c, with a harmonic mean of 12.4.", "The remaining notes are on the crystal's structure and ground state.", "The crystal lies 69 meV per atom above another structure of this formula, one from Alexandria in space group F-43m."]}, "run_times": {"this_property": ["r²SCAN single point with band energies (9 atoms, 297 k-points, bands at 49 k-points): 31 s on 4 vCPUs (Intel Xeon).", "r²SCAN single point with band energies, 6 runs (9 atoms, 297 k-points): from 13 s (bands at 247 k-points) to 41 s (bands at 320 k-points) on 16 vCPUs, summing to 2.4 min.", "BoltzTraP2, band interpolation and Boltzmann transport, 4 runs (9 atoms, 6 bands): from 9 s (49 irreducible k-points) to 15 s (594 irreducible k-points) on 4 vCPUs (AMD EPYC), summing to 43 s.", "Together these used 43 vCPU-minutes."]}}